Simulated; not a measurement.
{"formula": "La3S4", "space_group": "I-43d", "property": "relaxed structure and ground state", "method": {"name": "r²SCAN+rVV10", "program": "dft", "in_general": "The crystal is relaxed with density functional theory in a plane-wave PAW code, using r²SCAN+rVV10, with spin. That is r²SCAN, a meta-GGA functional, with the nonlocal rVV10 term for dispersion forces. DFT starts from a learned potential's guess (PET-MAD or PET-OMat) where that lies near the starting structure, and from the starting structure too where the guess goes far. A few collinear magnetic orders are tried wherever a moment survives, and the relaxation keeps the starting symmetry unless such an order lowers it. All this is at 0 K, for perfectly ordered crystals, without zero-point energy, spin–orbit coupling or a Hubbard U."}, "structure": {"cell": {"a": 8.719}, "sites": [["La", "12a", 0.375, 0, 0.25], ["S", "16c", 0.0751, 0.0751, 0.0751]], "relaxed_in": "r²SCAN+rVV10", "starting_structure": "a measured one from the Crystallography Open Database", "before_relaxation": {"space_group": "I-43d", "cell": {"a": 8.73}, "sites": [["La", "12a", 0.375, 0, 0.25], ["S", "16c", 0.075, 0.075, 0.075]]}}, "values": {"volume_Å3_per_atom": 23.67, "density_g_per_cm3": 5.46, "formation_energy_eV_per_atom": -2.504, "cohesive_energy_eV_per_atom": 6.07, "band_gap_eV": 0.0, "magnetic_order": "none"}, "measured": ["Measured at an unlisted temperature: a = 8.730 Å (Bulletin de la Societe Chimique de France, page 30, 1969; COD 1539565). The relaxed volume is 0.4% smaller. In the measured cell, the relaxed fractional coordinates put every atom within 0.01 Å of its measured place."], "notes_on_the_results": {"notes": ["Relaxed La₃S₄: space group I-43d, 14 atoms in the primitive cell, 23.67 Å³ per atom, 5.46 g/cm³", "Neighbours: La has 8 S (4 at 2.94 and 4 at 3.10 Å). S has 6 La (3 at 2.94 and 3 at 3.10 Å).", "Formation energy: −2.504 eV per atom, from double hcp La (space group P6_3/mmc) and orthorhombic S₈ (space group Fddd).", "Magnetism: no moments. No lower state came from starting with parallel or opposed spins.", "Band gap (r²SCAN+rVV10): none, so it is a metal. The density of states at the Fermi level, averaged over about 0.1 eV, is 0.91 per eV per atom."]}, "run_times": {"this_calculation": ["r²SCAN+rVV10 single point, 8 runs (14 atoms): from 11 s (128 k-points, light settings) to 31 s (5×5×5 k-mesh, spin-polarised, light settings) on 4 vCPUs, summing to 2.8 min.", "r²SCAN+rVV10 single point, 4 runs (spin-polarised, light settings): from 6 s (14 atoms, 5×5×5 k-mesh) to 27 s (28 atoms, 64 k-points) on 16 vCPUs, summing to 62 s.", "r²SCAN+rVV10 relaxation (14 atoms, 5×5×5 k-mesh, 5 steps): 11 s on 16 vCPUs (Intel Xeon).", "r²SCAN+rVV10 single point with band energies (14 atoms, 6×6×6 k-mesh, bands at 47 k-points): 13 s on 16 vCPUs (AMD EPYC).", "Together these used 34 vCPU-minutes."]}}